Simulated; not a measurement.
{"formula": "NaBeSb", "space_group": "P6_3/mmc", "property": "elastic stiffness", "method": {"name": "r²SCAN, from the stresses under strains of about 1% with the atoms relaxed, at 0 K", "program": "our DFT code", "known_error": "In our tests of r²SCAN on semiconductors and insulators without moments, the bulk modulus was typically 6% from the measured one (167 crystals), and the shear modulus 4%, mostly too high (57)."}, "notes": ["The constants are the independent ones, in Voigt's notation, with x along a and y in the plane of a and b.", "The first three moduli are a polycrystal's, as Hill's means of Reuss's and Voigt's bounds, and they give the sound speeds and the Debye temperature. The hydrostatic bulk modulus is a single crystal's, in the limit of zero pressure. The minimum conductivity is Cahill's estimate of what vibrations alone would carry in the same solid fully disordered, at high temperature, and isn't the crystal's.", "An elastically stable crystal can still have unstable vibrations.", "The values leave out spin–orbit coupling.", "The remaining notes are on the crystal's structure and ground state.", "The gap in r²SCAN is typically 20 to 30% too narrow, by our tests.", "With spin–orbit coupling a gap in r²SCAN is usually too narrow, so it needn't be nearer the real one than the gap without."], "caution": "Some of these results are doubtful; see the notes after them.", "values": {"bulk_modulus_GPa": 36.9, "shear_modulus_GPa": 27.2, "young_modulus_GPa": 65.4, "poisson_ratio": 0.2, "elastically_stable": true, "elastic_constants_GPa": {"C11": 129, "C12": 30.1, "C13": 7.8, "C33": 40.9, "C44": 13.7}, "density_g_per_cm3": 3.68, "hydrostatic_bulk_modulus_GPa": 30.5, "bulk_modulus_bounds_GPa": [30.5, 43.4], "shear_modulus_bounds_GPa": [22.0, 32.3], "universal_anisotropy_index": 2.8, "bulk_over_shear_modulus": 1.36, "young_moduli_along_x_y_z_GPa": [121, 121, 40.1], "linear_compressibilities_along_x_y_z_per_TPa": [5.17, 5.17, 22.5], "longitudinal_sound_speed_km_per_s": 4.46, "transverse_sound_speed_km_per_s": 2.72, "mean_sound_speed_km_per_s": 3.0, "debye_temperature_K": 313, "minimum_lattice_thermal_conductivity_W_per_m_K": 0.68}, "measured": ["Measured: density 3.71 g/cm³ (Ni2In type, directly measured density)."], "structure": {"cell": {"a": 4.153, "c": 9.283}, "sites": [["Na", "2a", 0, 0, 0], ["Be", "2c", "1/3", "2/3", 0.25], ["Sb", "2d", "1/3", "2/3", 0.75]], "relaxed_in": "r²SCAN", "starting_structure": "a measured one from the Crystallography Open Database"}, "ground_state": {"method": "r²SCAN", "program": "our DFT code", "energy_above_hull_meV_per_atom": 3, "magnetic_order": "none"}, "notes_on_the_results": {"notes": ["The crystal is so anisotropic that its polycrystal's moduli are only a rough guide.", "The remaining notes are on the crystal's structure and ground state.", "Only estimates put some other structures of this formula higher, so one may still be lower. They rest partly on a stored DFT result in VASP's r²SCAN+D3, shifted by a fit to the scale of our DFT code's r²SCAN, and partly on a structure that a learned potential relaxed, and DFT didn't."]}, "run_times": {"this_property": ["Our DFT code, r²SCAN relaxation in a fixed cell for the elastic constants, 2 runs (6 atoms, 196 k-points, 1 step): 6 to 7 s each on 4 vCPUs (AMD EPYC).", "Our DFT code, r²SCAN relaxation in a fixed cell for the elastic constants, 2 runs (6 atoms, 196 k-points, 3 steps): 6 to 7 s each on 16 vCPUs (AMD EPYC).", "Together these used 4.3 vCPU-minutes."]}}